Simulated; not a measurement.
{"step": "Al(CH3CH(CH2)CH3)3Cl* → Al(CH3CH(CH2)CH3)2Cl* + CH3CH(CH2)CH3*", "abbreviations": {"CH3CH(CH2)CH3": "isobutyl, C4H9"}, "face": "Al₃Ta(110)", "about": "Part of a network of reactions for the thermal atomic layer deposition of Al3Ta on itself. The slab was cut from the crystal at rev-vdW-DF2's lattice (a = 3.846, c = 8.550 Å), and is 8.1 Å thick, with its lowest 57% of atoms held and Al outermost. In rev-vdW-DF2 it had the lowest surface energy of 23 endings of 9 low-index faces that aren't polar, each in its smallest cell, at chemical potentials midway between those of the film's equilibria with its two neighbouring solids. In rev-vdW-DF2's tests of this slab with Cl, CO and an adatom, a finer k-mesh than the energies' moved an energy of adsorption by up to 0.01 eV (0.7%), a wider cell (where the site was the same) by 0.01 eV (0.6%), and more held layers by 0.04 eV (2.3%), where the percentages are of those energies' mean size.", "method": "Plane-wave PAW DFT in our DFT code. rev-vdW-DF2 made the structures and vibrations, from starts that learned potentials proposed, and r²SCAN+rVV10, optB88-vdW and RPBE are single points on those structures. optB88-vdW is close kin to rev-vdW-DF2, so their agreement shows little, and RPBE has no dispersion, so it binds large fragments too weakly. A star marks what is adsorbed. Each fragment is alone in its cell on a clean face, where a film that grows is crowded and rough. Energies are electronic, with no zero-point energy unless they say so. The slab is Al88Ta24, with its lowest 64 atoms held, in a cell of 1.86 nm² by 27.5 Å, with a dipole correction. Its k-mesh is 2×2 shifted for structures and 3×3 shifted for energies, which are extrapolated from a Gaussian smearing of 0.2 eV. Each energy had a search for lower electronic states. rev-vdW-DF2's also tested for a magnet, and the other methods have spin only where it found one. Wavenumbers are with the slab held still, so by the reduced mass the stretch of a bond to one of its atoms is too low, by up to about half where that atom is much the lighter. Reactants and products are each at their lowest found, and apart, from runs that aren't among those timed here. Atoms count as bonded within 1.22 times the sum of their covalent radii plus 0.1 Å, and hollows of different stacking aren't told apart.", "search": "The learned potential PET-MAD began 18 scans and 40 guesses with the bonds half made, and refined the lowest, which it also tried at 24 other places. Another learned potential climbed from 32 copies of the lowest tops. DFT tried 3 of the lowest paths, and a lower one may exist. Moves between sites and conformers are taken to be faster than the step. One calculator jumped between all these structures, which is the likely cause of any warning on its trajectory's energy.", "known_errors": ["Against 15 barriers of small molecules on Ru, Rh, Ir and NiAl, derived from measurements (three are those of functionals that match molecular beams, one of them RPBE), the mean absolute error was 0.41 eV (46% of the mean size) in rev-vdW-DF2, 0.50 (55%) in r²SCAN+rVV10, 0.35 (39%) in optB88-vdW and 0.16 (18%) in RPBE. On average rev-vdW-DF2 put the 7 from the gas 0.56 eV (77%) too low, the 5 splittings on the surface 0.29 eV (31%) too low and the 3 recombinations 0.28 eV (22%) too high. In rev-vdW-DF2, 29 differences between them of over 0.2 eV (0.87 on average) were 58% off, and 86% had the right sign. So rev-vdW-DF2 missed our pass mark (0.2 eV and 25%, with differences under 50% off and 85% right in sign). RPBE met it. Trends between faces are barely tested. No measured case had a halogen, a precursor or a large ligand, or was on Mo or a silicide.", "In all 26 whole reactions that were checked against tabulated enthalpies (of metal halides, carbonyls and RuO₄), all four methods put the way from the gaseous precursor to the film too far uphill, by a mean 1.6 to 1.9 eV a molecule (47% to 57% of the mean size). Their spread doesn't show this error, and how it's shared among the steps is unknown.", "A random 162 steps were searched again on PET-MAD alone, about three times as hard and from another seed. In rev-vdW-DF2 its top was over 0.1 eV lower (about 14% of a typical barrier) in 24, and that much higher in 11. Only 10 of the lower ones were converged saddles that lead to the products, and those were at most 0.5 eV lower.", "As a test of the program alone, VASP made r²SCAN+rVV10 single points on the same structures for 1099 steps of smaller fragments without spin. Its barriers differed from our DFT code's by a mean 0.004 eV (0.6% of their mean size), and by at most 0.03."], "outcome": "On the lowest proposed path DFT couldn't converge this step's saddle, so the barrier is only an estimate, which may be too high or too low. The top is no stationary point: DFT relaxed it with its reacting coordinates held where PET-MAD's path was highest, and with springs on any other bond within the adsorbate that was about to part. ", "reaction_energy_eV": {"rev-vdW-DF2": -0.51, "r²SCAN+rVV10": -0.56, "optB88-vdW": -0.34, "RPBE": -0.34, "range": "0.22 eV, 50% of their mean size (0.22 eV without RPBE)", "signs": "agree"}, "in_rev-vdW-DF2": {"apart": {"Al(CH3CH(CH2)CH3)3Cl*": "Cl to 1 Al", "Al(CH3CH(CH2)CH3)2Cl*": "Al to 2 Al and 1 Ta; C to 1 Al; Cl to 1 Al", "CH3CH(CH2)CH3*": "C to 1 Al"}, "at_the_top": {"bonds_to_the_slab_Å": {"C2–Al(s)": [2.06], "Cl41–Al(s)": [2.75]}, "own_bonds_Å": {"C2–C5": 1.54, "C5–C7": 1.53, "C5–C11": 1.53, "Al1–C15": 1.97, "C15–C18": 1.55, "C18–C20": 1.53, "C18–C24": 1.53, "Al1–C28": 1.96, "C28–C31": 1.55, "C31–C33": 1.53, "C31–C37": 1.53, "Al1–Cl41": 2.2}, "bader_charge_e": -0.91, "bader_charges_e": {"Al1": 2.21, "C2": -0.62, "C5": 0.08, "C7": 0.02, "C11": 0.02, "C15": -0.7, "C18": 0.08, "C20": 0.02, "C24": 0.02, "C28": -0.7, "C31": 0.08, "C33": 0.02, "C37": 0.02, "Cl41": -0.86}, "work_function_eV": {"clean": 4.01, "with_it": 3.72}, "largest_move_of_a_slab_atom_Å": 0.3, "wavenumbers_cm-1": "19i 24 31 37 46 50 50 59 67 68 71 92 98 109 118 125 139 153 185 205 219 235 237 250 254 273 295 317 352 365 371 378 388 398 419 438 536 590 615 653 662 677 794 803 806 889 894 896 914 933 934 937 938 938 948 973 1002 1012 1051 1062 1100 1135 1136 1154 1161 1161 1169 1176 1181 1274 1291 1295 1296 1297 1302 1340 1344 1345 1359 1363 1364 1388 1389 1392 1425 1429 1430 1430 1431 1433 1441 1444 1445 1449 1451 1452 2711 2770 2784 2811 2904 2907 2914 2916 2916 2920 2922 2923 2949 2957 2973 2974 2976 2980 2980 2983 2984 2989 2992 2994 3008 3009 3011"}}, "notes": ["Whatever has over nine atoms other than H is in a wider cell than the rest. Each energy is taken against its own cell's clean slab.", "Past the top further bonds part, to give Al(CH3CH(CH2)CH3)Cl* + 2 CH3CH(CH2)CH3*, so the path doesn't end at the equation's products, and any backward rate follows only from detailed balance."], "doubts": ["Some of these results are doubtful; see the notes after them."], "notes_on_the_results": {"doubts": ["Al(CH3CH(CH2)CH3)2Cl* has a pose 0.11 eV lower in rev-vdW-DF2 that counts as broken, though its Al–C distance is only 2.76 Å, so its energy depends on where a bond is taken to end."]}, "run_times": ["a search for a fragment's poses with the learned potential PET-MAD (153 atoms): 1,219 s on 16 vCPUs (AMD EPYC).", "a search for a step's saddles with the learned potential PET-MAD (153 atoms): 2,891 s on 16 vCPUs (AMD EPYC).", "rev-vdW-DF2 search for a saddle and its ends in our DFT code, with the learned potential PET-MAD choosing the steps (153 atoms): 3,955 s on 16 vCPUs (AMD EPYC).", "rev-vdW-DF2 relaxation of a slab in our DFT code (112 atoms): 74 s on 16 vCPUs (AMD EPYC).", "rev-vdW-DF2 single point on a slab in our DFT code, with a search for lower electronic states, 2 runs (112 atoms): 42 to 577 s each on 16 vCPUs (AMD EPYC).", "r²SCAN+rVV10 single point on a slab in our DFT code, with a search for lower electronic states, 2 runs (112 to 153 atoms): 257 to 526 s each on 16 vCPUs (AMD EPYC, Intel Xeon).", "optB88-vdW single point on a slab in our DFT code, with a search for lower electronic states, 2 runs (112 to 153 atoms): 103 to 584 s each on 16 vCPUs (AMD EPYC, Intel Xeon).", "RPBE single point on a slab in our DFT code, with a search for lower electronic states, 2 runs (112 to 153 atoms): 89 to 172 s each on 16 vCPUs (Intel Xeon).", "searches for saddles and their ends with a learned potential, and not DFT (153 atoms): 25 s on one shared H100.", "a run of our DFT code that needed more memory (153 atoms): 839 s on 16 vCPUs (Intel Xeon).", "rev-vdW-DF2 single point on a slab in our DFT code, with a search for lower electronic states (153 atoms): 193 s on 32 vCPUs (AMD EPYC).", "rev-vdW-DF2 force constants of an adsorbate by finite differences in our DFT code, 7 runs (153 atoms): 1,013 to 4,219 s each on 16 vCPUs (AMD EPYC, Intel Xeon)."]}